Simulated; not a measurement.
{"formula": "KTlCl4", "space_group": "I4_1/a", "property": "Seebeck coefficient against doping and temperature", "of": {"carriers": "electrons"}, "method": {"name": "Boltzmann equation at a constant relaxation time, on r²SCAN's bands with spin–orbit coupling and without rVV10", "program": "The DFT code and BoltzTraP2 26.3.1", "known_error": "In our only tests with gaps over 1 eV in r²SCAN, on three oxides and TiCoSb, whose gaps reach 2.2 eV, it fell short of all 14 measured coefficients, typically by a third."}, "notes": ["BoltzTraP2 interpolated the bands from 45 k-points that symmetry leaves distinct, and misses further points near the edges by about 1 meV.", "Each mass is that of one parabolic band with as many electrons and the same conductivity or Seebeck coefficient.", "The values without an axis are for grains of all orientations side by side.", "While one sign of carrier conducts, the coefficient depends on how the relaxation time changes with energy, and not on its length. The second set of values has scattering in proportion to the density of states, which in doped crystals missed measurements by more, nearly always falling short, and sometimes had the wrong sign.", "Doping only moves the Fermi level in the static crystal's bands, which is crude at 10²¹ per cm³. Phonon drag and polarons are left out, and whether the crystal can be so doped or so heated isn't calculated.", "The remaining notes are on the crystal's structure and ground state.", "The gap of a halide in r²SCAN+rVV10 is typically 25 to 35% too narrow, by our tests."], "caution": "The crystal's structure or ground state is in some doubt; see the notes after the results.", "values": {"net_doping_per_cm3": [1e+18, 1e+19, 1e+20, 1e+21], "seebeck_coefficient_microvolt_per_K": {"300 K": [-449, -256, -95, -45], "600 K": [-549, -352, -173, -64], "900 K": [-619, -422, -233, -87]}, "seebeck_coefficient_with_scattering_by_density_of_states_microvolt_per_K": {"300 K": [-392, -203, -53, 55], "600 K": [-482, -286, -105, 40], "900 K": [-542, -345, -154, 11]}, "seebeck_coefficient_by_axis_microvolt_per_K": {"a": {"300 K": [-449, -256, -96, -50], "600 K": [-550, -354, -175, -70], "900 K": [-623, -425, -238, -93]}, "c": {"300 K": [-449, -255, -94, -28], "600 K": [-544, -348, -166, -44], "900 K": [-608, -410, -221, -66]}}, "conductivity_over_relaxation_time_1e18_per_ohm_m_s": {"300 K": [0.037, 0.37, 3.3, 18], "600 K": [0.031, 0.31, 2.8, 15], "900 K": [0.023, 0.23, 2.1, 12]}, "conductivity_over_relaxation_time_by_axis_1e18_per_ohm_m_s": {"a": {"300 K": [0.041, 0.4, 3.6, 20], "600 K": [0.034, 0.34, 3.1, 17], "900 K": [0.025, 0.25, 2.3, 14]}, "c": {"300 K": [0.03, 0.3, 2.7, 12], "600 K": [0.025, 0.25, 2.2, 10], "900 K": [0.018, 0.17, 1.6, 8.0]}}, "fermi_level_above_the_conduction_band_bottom_eV": {"300 K": [-0.07, -0.01, 0.1, 0.31], "600 K": [-0.2, -0.08, 0.06, 0.28], "900 K": [-0.37, -0.19, 0.0, 0.24]}, "conductivity_mass_in_electron_masses": {"300 K": [0.76, 0.77, 0.85, 1.6], "600 K": [0.9, 0.91, 1.0, 1.9], "900 K": [1.2, 1.2, 1.4, 2.4]}, "seebeck_mass_in_electron_masses": {"300 K": [0.71, 0.71, 0.73, 1.5], "600 K": [0.77, 0.77, 0.81, 1.1], "900 K": [0.88, 0.88, 0.92, 1.0]}, "highest_power_factor_over_relaxation_time_1e10_W_per_m_K2_s": {"300 K": 3.6, "600 K": 8.6, "900 K": 13}, "doping_at_that_power_factor_per_cm3": {"300 K": 1e+21, "600 K": 2e+20, "900 K": 3e+20}, "seebeck_coefficient_at_that_power_factor_microvolt_per_K": {"300 K": -46, "600 K": -137, "900 K": -163}, "with_a_coefficient_of_at_least_100_microvolt_per_K": {"highest_power_factor_over_relaxation_time_1e10_W_per_m_K2_s": {"300 K": 3.2}, "doping_at_that_power_factor_per_cm3": {"300 K": 5e+19}, "seebeck_coefficient_at_that_power_factor_microvolt_per_K": {"300 K": -141}}, "gap_of_these_bands_eV": 2.74}, "structure": {"origin_choice": 2, "cell": {"a": 6.888, "c": 14.901}, "sites": [["K", "4a", 0, 0.25, 0.125], ["Tl", "4b", 0, 0.25, 0.625], ["Cl", "16f", 0.1733, 0.0037, 0.7138]], "relaxed_in": "r²SCAN+rVV10", "starting_structure": "a measured one from the Crystallography Open Database"}, "ground_state": {"method": "r²SCAN+rVV10", "program": "dft", "energy_above_hull_meV_per_atom": 0, "magnetic_order": "none"}, "notes_on_the_results": {"notes": ["The bands have a gap of 2.74 eV, against a gap of 2.75 eV without spin–orbit coupling.", "Within 0.3 eV of their bottom, the conduction bands have minima at Γ (one valley) and at a point near k = (0.38, 0.2, 0.98) (4 valleys, 0.29 eV higher). Here k is in the reciprocal axes of the conventional cell. Valleys with a barrier of under 15 meV between them count as one.", "The highest power factor is sought among the dopings of 10¹⁷ to 10²¹ per cm³ that give the coefficient the carriers' own sign, and leave the Fermi level within 0.5 eV of the gap. At 300 K its coefficient is under 100 μV/K in size, so the carriers' own conduction of heat would leave a poor thermoelectric.", "The remaining notes are on the crystal's structure and ground state.", "Only estimates put some other structures of this formula higher, so one may still be lower. They rest on stored DFT results in the DFT code's r²SCAN, shifted by a fit to the scale of the DFT code's r²SCAN+rVV10. Only the shift depends on structures that a learned potential relaxed."]}, "run_times": {"this_property": ["r²SCAN single point, 2 runs (12 atoms): 8 s (32 k-points) and 13 s (128 k-points) on 4 vCPUs (AMD EPYC).", "r²SCAN single point with band energies, 2 runs (12 atoms, 32 k-points): 8 s (bands at 4 k-points) and 16 s (bands at 34 k-points) on 4 vCPUs (AMD EPYC).", "r²SCAN+SOC single point with band energies, 3 runs (12 atoms, 32 k-points): from 7 s (bands at 3 k-points) to 14 s (bands at 42 k-points) on 16 vCPUs (AMD EPYC), summing to 33 s.", "BoltzTraP2, band interpolation and Boltzmann transport (12 atoms, 18 bands, 45 irreducible k-points): 4 s on 4 vCPUs (AMD EPYC).", "BoltzTraP2, band interpolation and search for valleys (12 atoms, 18 bands, 45 irreducible k-points): 2 s on 4 vCPUs (AMD EPYC).", "Together these used 12 vCPU-minutes."]}}